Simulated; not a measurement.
{"formula": "CsGeCl3", "space_group": "R3m", "property": "the gap in a hybrid made for molecules, with unscreened exchange at long range", "method": {"name": "a long-range corrected hybrid, starting from the crystal as relaxed in r²SCAN+rVV10", "program": "dft", "settings": {"hybrid": "LC-wPBE"}, "run_in": "LC-ωPBE", "as_run": ["The DFT code calculated the crystal as relaxed in r²SCAN+rVV10, with no atom moved, in LC-ωPBE, which has no exact exchange at short range and 100% at long range, on PBE."], "in_general": "CAM-B3LYP (Yanai et al., 2004) and LC-ωPBE (Vydrov and Scuseria, 2006) lack a crystal's screening. Spin–orbit coupling and zero-point motion are left out. Allowing for those, in our tests CAM-B3LYP's gaps were 1 to 3 eV too wide in semiconductors and main-group oxides, and LC-ωPBE's 4 to 5, reaching 5 and 7 with partly filled d shells. CAM-B3LYP was within about 1 eV in alkali halides and alkaline-earth fluorides. The DFT code gives the levels and the moments. Our own scripts find the band edges, taking levels between the k-mesh's points from a like hybrid of shorter range."}, "notes": ["The DFT code calculated the crystal as relaxed in r²SCAN+rVV10, with no atom moved, in LC-ωPBE, which has no exact exchange at short range and 100% at long range, on PBE."], "values": {"band_gap_by_LC-ωPBE_in_eV": 6.98}, "structure": {"cell": {"a": 7.573, "c": 9.294}, "sites": [["Cs", "3a", 0, 0, 0], ["Ge", "3a", 0, 0, 0.4859], ["Cl", "9b", 0.1534, 0.8466, 0.3485]], "relaxed_in": "r²SCAN+rVV10", "starting_structure": "a calculated one from the Materials Project"}, "notes_on_the_results": {"notes": ["Band gap (LC-ωPBE): 6.98 eV, direct, at the zone-boundary point k = (0, 0, 1.5). r²SCAN+rVV10's own gap is 1.99 eV, and direct. Here k is in the reciprocal axes of the conventional cell."]}, "run_times": {"this_calculation": ["LC-ωPBE single point (5 atoms, 54 k-points): 18 s on 16 vCPUs (Intel Xeon).", "The DFT code, double-range-separated hybrid single point with band energies (5 atoms, 54 k-points, bands at 1 k-point): 36 s on 16 vCPUs (AMD EPYC).", "Together these used 14 vCPU-minutes."]}}